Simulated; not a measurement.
{"formula": "ZnO", "space_group": "P6_3mc", "property": "surface energy and band edges", "of": {"face": "(1 0 -1 0)", "termination": "ZnO, with Zn2O2 at 0.93 Å beneath it as cut"}, "method": {"name": "r²SCAN on a slab, with HSE06 for the band edges that are marked so", "program": "dft", "known_error": "In our tests on ten faces, ionisation energies were on average 0.4 eV off in HSE06 and 0.8 in r²SCAN, and up to 1.1 and 1.7 too low (MgO), and seven faces' affinities 0.3 and 0.4 eV off on average, and up to 0.9 and 1.2; the surface energy is untested."}, "notes": ["The band edges are the crystal's own, and leave out the face's states in the gap.", "The cut breaks 11.8 Zn–O (1.97 Å) bonds per nm², for the two new faces together.", "The slab is bare and stoichiometric. A learned potential (PET-OMat) chose its cut and starting positions, from which r²SCAN relaxed it, with its middle held. A reconstruction may have been missed.", "The remaining notes are on the crystal's structure and ground state.", "A crystal with this formula and space group has been made, but this one began from another, predicted structure, and needn't have the same arrangement of atoms.", "The gap of an oxide of Zn, Cd, In or tetravalent Sn in r²SCAN is often half the real one."], "caution": "Some of these results are doubtful; see the notes after them.", "values": {"surface_energy_J_per_m2": 1.25, "ionisation_energy_eV": 6.02, "electron_affinity_eV": 4.84, "ionisation_energy_hse06_eV": 6.86, "electron_affinity_hse06_eV": 4.39, "gap_at_face_eV": 0.52, "filled_surface_states_above_valence_top_eV": 0.66, "tensile_surface_stress_averaged_over_directions_N_per_m": -1.2, "outer_atoms_move_out_from_slab_middle_A": {"Zn": -0.39, "O": -0.01}}, "measured": ["Measured on ZnO (wurtzite, P63mc): electron affinity 4.35 eV.", "Measured on ZnO (phase not stated): electron affinity 4.1 eV (from conduction band level relative to vacuum).", "Measured on ZnO (zincite, P63mc): ionisation energy 7.8 eV (film, nanostructure, nanocrystalline coating, surface not cleaned in vacuum, XPS valence band edge)."], "structure": {"cell": {"a": 3.226, "c": 10.473}, "sites": [["Zn", "2a", 0, 0, 0], ["Zn", "2b", "1/3", "2/3", 0.2502], ["O", "2a", 0, 0, 0.1887], ["O", "2b", "1/3", "2/3", 0.4385]], "relaxed_in": "r²SCAN", "starting_structure": "a calculated one from the Open Quantum Materials Database", "slab": {"atoms": 48, "thickness_A": 16.8, "surface_cell": {"a": 3.23, "b": 10.47, "gamma": 90.0}}}, "ground_state": {"method": "r²SCAN", "program": "dft", "energy_above_hull_meV_per_atom": 0, "magnetic_order": "none"}, "notes_on_the_results": {"notes": ["The surface stress isn't converged with thickness: a thinner slab gives -0.9 N/m."]}, "run_times": {"this_property": ["The learned potential PET-OMat, first guess at the structure, which DFT may not use (8 atoms): 12 s on 4 vCPUs (Intel Xeon).", "The learned potential PET-OMat, screening and relaxations of candidate slabs, 4 runs (at most 128 atoms): from 67 s (1 face) to 8.7 min (14 faces) on 16 vCPUs, summing to 13 min.", "r²SCAN relaxation in a fixed cell, 6 runs (cell with vacuum): from 19 s (32 atoms, 10 k-points, 5 steps) to 59 s (120 atoms, 4 k-points, 4 steps) on 16 vCPUs (AMD EPYC), summing to 3.6 min.", "r²SCAN single point, 10 runs: from 11 s (8 atoms, 126 k-points) to 2.1 min (8 atoms, 2,125 k-points) on 4 vCPUs (AMD EPYC), summing to 6.7 min.", "r²SCAN single point, 10 runs: from 28 s (48 atoms, 14 k-points, cell with vacuum) to 5.3 min (96 atoms, 45 k-points, cell with vacuum) on 16 vCPUs (AMD EPYC), summing to 14 min.", "r²SCAN single point with band energies, 3 runs (cell with vacuum): from 59 s (48 atoms, 27 k-points, bands at 23 k-points) to 2.4 min (120 atoms, 6 k-points, bands at 14 k-points) on 16 vCPUs (AMD EPYC), summing to 5.1 min.", "r²SCAN single point with band energies, 2 runs (8 atoms, bands at 1 k-point): 6 s (98 k-points) and 7 s (243 k-points) on 4 vCPUs (AMD EPYC).", "HSE06 single point (8 atoms, 243 k-points): 17 s on 16 vCPUs (AMD EPYC).", "HSE06 single point, 2 runs (cell with vacuum): 5.1 min (32 atoms, 10 k-points) and 11 min (56 atoms, 6 k-points) on 16 vCPUs (AMD EPYC).", "HSE06 single point (80 atoms, 4 k-points, cell with vacuum): 46 min on 32 vCPUs (AMD EPYC).", "Together these used 39 vCPU-hours.", "These runs were for 5 cuts of its faces together."]}}